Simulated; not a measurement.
{"formula": "FeIrPd", "space_group": "P4/nmm", "property": "altermagnetism and spin splitting", "method": {"name": "r²SCAN", "program": "dft", "known_error": "Its classing of a given order agreed with a second analysis for all 137 antiferromagnets in our tests, so it is as sure as the calculated order and structure."}, "notes": ["In the calculated order, spins are opposed in all of the Fe–Fe pairs at 2.76 Å and in none at 3.90 Å. The real crystal's pattern can be another.", "The values leave out spin–orbit coupling.", "The remaining notes are on the crystal's structure and ground state.", "r²SCAN puts the magnetic metals Cr, Fe and Co too low in energy beside many of their compounds, so one that has been made can seem unstable, most of all where that element is among its competing phases.", "r²SCAN can give a metal moments that are too large, or that the real one lacks, and can choose the wrong order."], "caution": "The crystal's structure or ground state is in some doubt; see the notes after the results.", "values": {"is_altermagnet": false, "largest_spin_moment_within_a_sphere_μB": 3.26}, "structure": {"origin_choice": 2, "cell": {"a": 2.757, "c": 10.949}, "sites": [["Fe", "2c", 0.25, 0.25, 0.2444], ["Ir", "2c", 0.25, 0.25, 0.9115], ["Pd", "2c", 0.25, 0.25, 0.5934]], "relaxed_in": "r²SCAN", "starting_structure": "a calculated one from the Alexandria database"}, "ground_state": {"method": "r²SCAN", "program": "dft", "energy_above_hull_meV_per_atom": 61, "magnetic_order": "antiferromagnetic"}, "notes_on_the_results": {"notes": ["It isn't an altermagnet, since a translation takes one spin's atoms to the other's, which makes the two spins' bands the same at every k-point. None of the orders that were searched is one.", "The remaining notes are on the crystal's structure and ground state.", "Against the structure on which the magnetic orders were first compared, the lowest one's relaxation strains the crystal by up to 2.4% and shifts atoms by up to 0.05 Å."]}}